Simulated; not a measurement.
{"material": "amorphous Ta₀.₉Al₀.₁O₂.₄ on monolayer WSe₂", "family": "amorphous insulators on monolayer channels", "design": {"channel": "WSe2", "host": "Ta", "guest": "Al", "share": 0.1, "nitrogen": 0}, "what": "one periodic stack of amorphous Ta₀.₉Al₀.₁O₂.₄ and monolayer WSe₂, with two interfaces", "formula": "Al3Ta31W12H8O86Se24", "method": "A stack is periodic, with one perfect trigonal prismatic sheet of 12 formula units between the two faces of a film of the insulator. The film was melted and quenched alone by the learned potential PET-MAD, with every mass set to 25 u, and four hydrogens on each face, which extra anions balance (two H₂O in an oxide). Restraints kept it within 21 Å, the anions apart, and each hydrogen on an anion near its face. That potential, with D3's dispersion, laid the sheet on the film and set the stack's height. Then r²SCAN+rVV10 relaxed its atoms for up to about eight steps at Γ, and r²SCAN at one other k-point lined up the sheet and the film's middle by the potentials at their atoms. The insulator's edges are medians over 6 cells of the glass alone, which PET-MAD quenched and r²SCAN relaxed. They are from PBE0 with 1/ε∞ of exact exchange, in one snapshot of PET-MAD's zero-point and 300 K vibrations. The sheet is cut from the 2H crystal, as r²SCAN+rVV10 relaxes that. Its edges are the free sheet's in HSE06, each moved as spin–orbit coupling moves r²SCAN's. The code is our DFT code, but for the crystal, the spin–orbit shifts and the glass's ε∞, which are VASP's.", "check_against_measurements": {"summary": "This method failed its check, against 20 barriers for holes by photoemission on MoS₂ and WS₂ of one or more layers. A change of insulator was 1.31 eV off (root mean square), where 0.5 was allowed and predicting no change gives 1.28. The values were 1.0 eV off, and the worst, one each of TiO₂ and ZnO, 2.5 eV. Three changes of channel on silica were 0.95 eV off, against 0.57. Six conduction edges by internal photoemission were from 0.4 eV too low to 1.4 eV too high. These figures are from before hydrogen was tethered to the anions in the melt. The channel's gap, which the barrier for electrons subtracts, is unchecked, as are the density, the permittivity and the bonds.", "properties": {}}, "caveats": ["The barriers rest on the dipoles of the film's faces, which the potential and the assumed amount of hydrogen set, and the standard errors leave that out. The potential feels no long-range field, and nothing keeps a film unpolarised. So a stack's barriers are for the film's middle, between faces whose own can differ by 2 eV. An insulator that is grown on a sheet may meet it quite differently, and its screening of the sheet's gap isn't included.", "A stack has a gap if r²SCAN gives it over 0.3 eV at its one k-point. The others are averaged in, and the mean is unsound if they are the majority.", "By our own rule, a cell is partly crystallised if its cations' strongest Bragg peak is over half a perfect crystal's. Glassy ones have 0.15 to 0.4 of it, and some lie between.", "The hybrid's gaps of these glasses can miss those of real films by about 2 eV either way. Silica's is 9.9 eV against a measured 8.9 (Afanas'ev and Stesmans, 2000).", "The quick quench leaves defects in some films, such as molecules of water, or silicon with under four anions."], "this_stack": {"electron_barrier_ev": 0.301, "hole_barrier_ev": 3.684, "r2scan_gap_at_one_k_point_ev": 1.847}, "mean_of_all_stacks": {"electron_barrier_ev": 0.254, "hole_barrier_ev": 3.731, "percent_with_a_gap": 100.0}, "partly_crystallised": false, "strongest_bragg_peak_of_the_cations": 0.3, "closest_pair_across_without_hydrogen": {"atoms": "Se–O", "angstrom": 3.03}, "hydrogens_on_no_anion": 0, "oxygens_with_two_or_more_hydrogens": 0, "quench_ps": 14.4, "structure_from_learned_potential": {"lattice_angstrom": [[11.424, 0.0, 0.0], [-5.712, 9.894, 0.0], [0.0, 0.0, 27.105]], "sites_fractional": [["W", 0.1361, 0.6421, 0.0608], ["Se", 0.8027, 0.3083, 0.9996], ["Se", 0.8014, 0.3076, 0.1219], ["W", 0.3037, 0.9756, 0.0614], ["Se", 0.9693, 0.6414, 0.9996], ["Se", 0.9698, 0.6413, 0.1223], ["W", 0.1368, 0.1414, 0.0618], ["Se", 0.8022, 0.8071, 0.0007], ["Se", 0.8034, 0.8083, 0.1226], ["W", 0.3036, 0.4743, 0.0612], ["Se", 0.9703, 0.1408, 0.0], ["Se", 0.9699, 0.1417, 0.1229], ["W", 0.4699, 0.8085, 0.0612], ["Se", 0.1353, 0.4729, 0.0007], ["Se", 0.1361, 0.4752, 0.1212], ["W", 0.4699, 0.3083, 0.0615], ["Se", 0.1368, 0.9747, 0.0004], ["Se", 0.1366, 0.9747, 0.123], ["W", 0.6352, 0.6406, 0.0617], ["Se", 0.3032, 0.3076, 0.0001], ["Se", 0.3031, 0.3083, 0.123], ["W", 0.8032, 0.9752, 0.0615], ["Se", 0.4692, 0.6411, 1.0], ["Se", 0.4689, 0.6417, 0.1228], ["W", 0.6354, 0.141, 0.061], ["Se", 0.3036, 0.8088, 0.9999], ["Se", 0.3029, 0.8082, 0.1223], ["W", 0.8024, 0.4751, 0.061], ["Se", 0.4697, 0.142, 0.9997], ["Se", 0.4701, 0.1418, 0.1227], ["W", 0.9703, 0.8081, 0.0614], ["Se", 0.6357, 0.4751, 0.0002], ["Se", 0.6367, 0.4748, 0.1229], ["W", 0.9683, 0.3065, 0.0612], ["Se", 0.6368, 0.9748, 0.9999], ["Se", 0.6363, 0.9752, 0.1225], ["O", 0.7031, 0.4353, 0.8917], ["Ta", 0.0625, 0.1799, 0.7292], ["O", 0.4501, 0.8291, 0.6849], ["Ta", 0.2857, 0.7303, 0.5753], ["Al", 0.167, 0.4489, 0.5119], ["O", 0.4787, 0.9004, 0.4272], ["Ta", 0.9364, 0.1324, 0.5269], ["O", 0.8624, 0.693, 0.3712], ["O", 0.2105, 0.6034, 0.7094], ["O", 0.3712, 0.6539, 0.8253], ["Ta", 0.7214, 0.6795, 0.4107], ["Ta", 0.093, 0.9191, 0.8516], ["O", 0.1618, 0.5614, 0.5539], ["O", 0.8831, 0.6974, 0.5532], ["Ta", 0.9126, 0.8517, 0.589], ["O", 0.6365, 0.9946, 0.6218], ["O", 0.3218, 0.1464, 0.606], ["O", 0.7253, 0.9065, 0.6931], ["O", 0.3153, 0.8413, 0.771], ["O", 0.0093, 0.0213, 0.6261], ["O", 0.0848, 0.5706, 0.8109], ["O", 0.1788, 0.2115, 0.7882], ["O", 0.2212, 0.1477, 0.3544], ["O", 0.5061, 0.812, 0.3329], ["O", 0.967, 0.455, 0.2196], ["Ta", 0.6882, 0.5855, 0.6684], ["O", 0.1886, 0.0444, 0.4958], ["O", 0.0538, 0.6023, 0.3884], ["Ta", 0.7058, 0.5492, 0.5314], ["O", 0.6204, 0.4096, 0.6939], ["Ta", 0.6757, 0.2951, 0.7258], ["O", 0.5316, 0.6725, 0.4143], ["O", 0.1352, 0.7937, 0.876], ["Ta", 0.7843, 0.1558, 0.6453], ["O", 0.6479, 0.8094, 0.7877], ["O", 0.0508, 0.8913, 0.3021], ["O", 0.8375, 0.1126, 0.4707], ["Ta", 0.177, 0.0509, 0.6522], ["O", 0.2126, 0.7426, 0.6318], ["O", 0.4061, 0.8763, 0.861], ["O", 0.0281, 0.6384, 0.2917], ["O", 0.0364, 0.0921, 0.4286], ["O", 0.2401, 0.944, 0.6852], ["O", 0.8758, 0.4143, 0.7257], ["O", 0.5923, 0.9887, 0.8002], ["O", 0.6639, 0.5248, 0.6008], ["O", 0.2851, 0.7067, 0.2592], ["O", 0.525, 0.1594, 0.8521], ["Ta", 0.5271, 0.0692, 0.3999], ["Ta", 0.2602, 0.2617, 0.8492], ["O", 0.7642, 0.6838, 0.4751], ["O", 0.068, 0.4469, 0.4636], ["O", 0.9243, 0.9648, 0.5333], ["O", 0.0588, 0.6988, 0.7243], ["Ta", 0.4072, 0.4887, 0.4395], ["Ta", 0.0866, 0.0658, 0.3079], ["O", 0.4839, 0.0477, 0.3337], ["O", 0.336, 0.5274, 0.4937], ["O", 0.947, 0.1869, 0.6793], ["O", 0.3871, 0.1024, 0.4259], ["Ta", 0.4323, 0.0311, 0.8046], ["Ta", 0.1173, 0.5424, 0.2646], ["O", 0.637, 0.2486, 0.4276], ["O", 0.9359, 0.062, 0.3345], ["O", 0.683, 0.3635, 0.7882], ["Ta", 0.2772, 0.7971, 0.7034], ["Ta", 0.8724, 0.0853, 0.4002], ["O", 0.9859, 0.8304, 0.7971], ["O", 0.9016, 0.0697, 0.7735], ["O", 0.629, 0.8091, 0.8919], ["O", 0.1344, 0.1645, 0.2482], ["O", 0.946, 0.2721, 0.3878], ["O", 0.4546, 0.1825, 0.5187], ["O", 0.7293, 0.2786, 0.6492], ["O", 0.2136, 0.376, 0.88], ["O", 0.7103, 0.4061, 0.5043], ["O", 0.0794, 0.3516, 0.7513], ["O", 0.1739, 0.1012, 0.8857], ["Ta", 0.085, 0.4532, 0.3957], ["O", 0.3521, 0.2953, 0.442], ["Ta", 0.5265, 0.3002, 0.4653], ["O", 0.4704, 0.9658, 0.24], ["O", 0.1011, 0.4526, 0.3219], ["O", 0.7281, 0.8114, 0.6005], ["Al", 0.5979, 0.3365, 0.8453], ["Ta", 0.0515, 0.7429, 0.349], ["O", 0.5, 0.1376, 0.7473], ["Ta", 0.3992, 0.8662, 0.3005], ["Ta", 0.5315, 0.8126, 0.8363], ["O", 0.1956, 0.438, 0.2326], ["O", 0.109, 0.2786, 0.526], ["Ta", 0.0546, 0.5002, 0.7468], ["Ta", 0.2859, 0.0349, 0.5482], ["O", 0.4455, 0.3444, 0.8444], ["Ta", 0.9572, 0.7858, 0.7276], ["O", 0.562, 0.6403, 0.6708], ["O", 0.2096, 0.2114, 0.6864], ["O", 0.7147, 0.1313, 0.72], ["O", 0.8824, 0.7423, 0.6544], ["Al", 0.579, 0.8448, 0.3933], ["O", 0.6929, 0.0471, 0.3839], ["Ta", 0.2309, 0.6973, 0.8529], ["O", 0.7761, 0.6561, 0.7347], ["O", 0.8643, 0.18, 0.5797], ["O", 0.0334, 0.978, 0.7155], ["Ta", 0.5853, 0.8122, 0.6406], ["O", 0.7523, 0.8681, 0.4008], ["O", 0.2617, 0.0203, 0.8148], ["O", 0.2111, 0.5993, 0.9052], ["O", 0.2448, 0.8275, 0.3378], ["O", 0.4431, 0.7282, 0.5912], ["O", 0.1238, 0.9158, 0.5879], ["O", 0.5871, 0.4888, 0.411], ["O", 0.9337, 0.8911, 0.8887], ["Ta", 0.1939, 0.0732, 0.4237], ["O", 0.2608, 0.4656, 0.3986], ["Ta", 0.7252, 0.9836, 0.7529], ["O", 0.1148, 0.8992, 0.4019], ["O", 0.3264, 0.8919, 0.5405], ["O", 0.528, 0.4681, 0.5011], ["H", 0.1562, 0.2586, 0.2423], ["H", 0.2806, 0.4849, 0.2155], ["H", 0.4369, 0.9198, 0.209], ["H", 0.9617, 0.3837, 0.1991], ["H", 0.2157, 0.4604, 0.8907], ["H", 0.9479, 0.959, 0.9128], ["H", 0.7987, 0.4797, 0.8863], ["H", 0.7177, 0.8166, 0.8901]]}, "structure_after_r2scan": {"lattice_angstrom": [[11.424, 0.0, 0.0], [-5.712, 9.894, 0.0], [0.0, 0.0, 27.105]], "sites_fractional": [["W", 0.0913, 0.5974, 0.0583], ["Se", 0.7579, 0.2638, 0.9965], ["Se", 0.7588, 0.2646, 0.1198], ["W", 0.2594, 0.9314, 0.0593], ["Se", 0.9254, 0.5977, 0.9963], ["Se", 0.9249, 0.5979, 0.1198], ["W", 0.0919, 0.0974, 0.0586], ["Se", 0.7584, 0.7632, 0.997], ["Se", 0.7588, 0.764, 0.12], ["W", 0.2586, 0.4306, 0.0582], ["Se", 0.925, 0.0963, 0.9965], ["Se", 0.9248, 0.0969, 0.1201], ["W", 0.4254, 0.7638, 0.0586], ["Se", 0.0905, 0.4297, 0.9968], ["Se", 0.0913, 0.4297, 0.1192], ["W", 0.4255, 0.2642, 0.0589], ["Se", 0.0934, 0.9307, 0.9975], ["Se", 0.0916, 0.9308, 0.1205], ["W", 0.5915, 0.5967, 0.0587], ["Se", 0.2591, 0.2639, 0.997], ["Se", 0.2583, 0.2643, 0.1203], ["W", 0.7583, 0.9304, 0.0584], ["Se", 0.4259, 0.5975, 0.9969], ["Se", 0.4246, 0.5967, 0.1203], ["W", 0.5917, 0.0973, 0.0585], ["Se", 0.2592, 0.7656, 0.9976], ["Se", 0.2583, 0.7633, 0.1205], ["W", 0.7587, 0.4313, 0.0581], ["Se", 0.4249, 0.0974, 0.997], ["Se", 0.4261, 0.0982, 0.1205], ["W", 0.9255, 0.7639, 0.0584], ["Se", 0.591, 0.4304, 0.9969], ["Se", 0.5926, 0.4308, 0.1203], ["W", 0.9243, 0.2628, 0.0581], ["Se", 0.5914, 0.9306, 0.9968], ["Se", 0.5921, 0.9309, 0.1201], ["O", 0.7327, 0.4574, 0.8897], ["Ta", 0.0862, 0.1862, 0.731], ["O", 0.4763, 0.8243, 0.6863], ["Ta", 0.3179, 0.7475, 0.5705], ["Al", 0.1669, 0.4709, 0.5159], ["O", 0.4735, 0.9263, 0.428], ["Ta", 0.9552, 0.1413, 0.5216], ["O", 0.8591, 0.7162, 0.3751], ["O", 0.2411, 0.6039, 0.7085], ["O", 0.3851, 0.6514, 0.8207], ["Ta", 0.717, 0.7059, 0.4131], ["Ta", 0.1209, 0.9181, 0.8538], ["O", 0.1701, 0.5795, 0.5617], ["O", 0.8982, 0.7062, 0.5474], ["Ta", 0.9311, 0.8589, 0.5852], ["O", 0.6465, 0.9975, 0.6187], ["O", 0.3442, 0.1383, 0.6098], ["O", 0.7618, 0.941, 0.685], ["O", 0.3489, 0.8619, 0.7652], ["O", 0.0274, 0.0295, 0.6239], ["O", 0.107, 0.5714, 0.8124], ["O", 0.1992, 0.1999, 0.7891], ["O", 0.2131, 0.1736, 0.361], ["O", 0.5033, 0.8362, 0.335], ["O", 0.9615, 0.478, 0.2221], ["Ta", 0.7242, 0.6026, 0.6687], ["O", 0.2012, 0.0668, 0.5001], ["O", 0.0572, 0.6324, 0.3923], ["Ta", 0.7113, 0.5708, 0.5318], ["O", 0.6595, 0.4253, 0.6929], ["Ta", 0.7035, 0.3032, 0.726], ["O", 0.5261, 0.6977, 0.4168], ["O", 0.1614, 0.792, 0.8787], ["Ta", 0.8064, 0.1495, 0.6455], ["O", 0.6587, 0.8072, 0.777], ["O", 0.0465, 0.9164, 0.3069], ["O", 0.822, 0.1178, 0.4762], ["Ta", 0.1869, 0.0522, 0.6521], ["O", 0.2732, 0.7876, 0.629], ["O", 0.4286, 0.8731, 0.8577], ["O", 0.0197, 0.6579, 0.2961], ["O", 0.0321, 0.1213, 0.4417], ["O", 0.2092, 0.918, 0.6892], ["O", 0.9038, 0.4106, 0.7282], ["O", 0.6197, 0.9921, 0.7998], ["O", 0.6827, 0.5377, 0.6009], ["O", 0.2731, 0.7217, 0.2648], ["O", 0.5707, 0.1705, 0.8516], ["Ta", 0.5201, 0.0934, 0.3994], ["Ta", 0.2846, 0.2506, 0.8498], ["O", 0.7557, 0.7115, 0.4778], ["O", 0.0705, 0.4812, 0.4689], ["O", 0.9448, 0.9748, 0.5311], ["O", 0.0861, 0.6866, 0.7229], ["Ta", 0.4062, 0.5156, 0.4439], ["Ta", 0.0831, 0.0919, 0.3128], ["O", 0.4776, 0.0703, 0.3337], ["O", 0.3389, 0.5636, 0.4976], ["O", 0.9736, 0.1978, 0.6812], ["O", 0.3821, 0.1274, 0.4275], ["Ta", 0.4659, 0.0408, 0.8063], ["Ta", 0.1066, 0.5554, 0.2685], ["O", 0.6301, 0.2765, 0.4243], ["O", 0.9361, 0.0875, 0.343], ["O", 0.7127, 0.3748, 0.7875], ["Ta", 0.2948, 0.79, 0.7025], ["Ta", 0.864, 0.1104, 0.406], ["O", 0.0408, 0.8426, 0.7929], ["O", 0.9213, 0.0774, 0.7744], ["O", 0.6451, 0.7951, 0.8842], ["O", 0.1287, 0.1946, 0.255], ["O", 0.9413, 0.2981, 0.3976], ["O", 0.464, 0.2036, 0.5189], ["O", 0.7604, 0.2792, 0.6493], ["O", 0.2365, 0.3668, 0.8776], ["O", 0.7115, 0.4298, 0.5012], ["O", 0.1161, 0.3608, 0.7538], ["O", 0.1901, 0.0938, 0.8887], ["Ta", 0.0832, 0.4811, 0.4009], ["O", 0.3487, 0.3208, 0.4461], ["Ta", 0.5244, 0.3238, 0.4662], ["O", 0.4679, 0.9789, 0.2414], ["O", 0.0838, 0.4664, 0.3268], ["O", 0.7483, 0.8142, 0.5976], ["Al", 0.6304, 0.3464, 0.8456], ["Ta", 0.0479, 0.7674, 0.3506], ["O", 0.5256, 0.1492, 0.7488], ["Ta", 0.3932, 0.8845, 0.3015], ["Ta", 0.5506, 0.8069, 0.83], ["O", 0.1901, 0.4554, 0.2389], ["O", 0.1192, 0.3024, 0.5243], ["Ta", 0.0821, 0.5044, 0.7481], ["Ta", 0.3035, 0.0431, 0.5481], ["O", 0.4698, 0.3371, 0.845], ["Ta", 0.0049, 0.8015, 0.7244], ["O", 0.6018, 0.6618, 0.6744], ["O", 0.2297, 0.215, 0.6861], ["O", 0.7333, 0.1368, 0.7209], ["O", 0.9142, 0.7514, 0.6504], ["Al", 0.5737, 0.8694, 0.3956], ["O", 0.6898, 0.0758, 0.3861], ["Ta", 0.2532, 0.6925, 0.8557], ["O", 0.8226, 0.6741, 0.7328], ["O", 0.8881, 0.1711, 0.5804], ["O", 0.0428, 0.9866, 0.7147], ["Ta", 0.6043, 0.8203, 0.6398], ["O", 0.7461, 0.8936, 0.4043], ["O", 0.2992, 0.0326, 0.8218], ["O", 0.2396, 0.5941, 0.9069], ["O", 0.2402, 0.855, 0.3395], ["O", 0.4695, 0.7356, 0.5877], ["O", 0.1397, 0.9205, 0.5851], ["O", 0.5803, 0.5153, 0.4135], ["O", 0.9498, 0.8772, 0.8833], ["Ta", 0.19, 0.0978, 0.4293], ["O", 0.2572, 0.4904, 0.4035], ["Ta", 0.7489, 0.9906, 0.7503], ["O", 0.1081, 0.926, 0.4067], ["O", 0.3473, 0.9048, 0.5343], ["O", 0.5275, 0.4902, 0.5038], ["H", 0.1516, 0.2889, 0.2477], ["H", 0.2597, 0.4964, 0.2142], ["H", 0.4422, 0.9392, 0.2091], ["H", 0.9464, 0.4045, 0.2005], ["H", 0.2435, 0.4509, 0.8905], ["H", 0.951, 0.9407, 0.9071], ["H", 0.8288, 0.5051, 0.8859], ["H", 0.7282, 0.791, 0.8849]]}, "definitions": "The barrier for holes is the channel's valence edge less the insulator's, and that for electrons is the insulator's conduction edge less the channel's. By our own rule, the glass's valence edge passes over one filled level for every 20 anions, which in oxides usually puts it 0.2 to 0.7 eV under the highest, and with nitrogen can put it further. Its conduction edge passes over up to as many empty levels that are spread over fewer than ten atoms.", "run_times": ["r²SCAN and HSE06 on the channel in our DFT code, 2 runs (3 to 12 atoms): 24 to 45 s each on 16 vCPUs (AMD EPYC, Intel Xeon).", "melt, quench and vibrations of the glass with PET-MAD, 6 runs (102 atoms): 797 to 1,451 s each on 4 vCPUs (AMD EPYC, Intel Xeon).", "r²SCAN relaxation of the glass in our DFT code, 6 runs (102 atoms): 92 to 294 s each on 16 vCPUs (AMD EPYC).", "levels of the glass in our DFT code, once with HSE06 and twice with dielectric-dependent PBE0, 6 runs (102 atoms): 207 to 438 s each on 16 vCPUs (AMD EPYC, Intel Xeon).", "melt and quench of the film with PET-MAD, 16 runs (128 atoms): 969 to 3,145 s each on 4 vCPUs (AMD EPYC, Intel Xeon).", "relaxation of the sheet on the film with PET-MAD and D3, 16 runs (164 atoms): 273 to 1,157 s each on 4 vCPUs (AMD EPYC, Intel Xeon).", "r²SCAN+rVV10 relaxation of the stack in our DFT code, 16 runs (164 atoms): 77 to 345 s each on 16 vCPUs (AMD EPYC, Intel Xeon)."]}